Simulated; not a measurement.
{"formula": "AgGaO2", "space_group": "Pna2_1", "property": "relaxed structure and formation energy", "method": {"name": "r²SCAN", "program": "dft", "known_error": "On oxides and halides in our tests, it missed measured formation enthalpies by 0.07 eV per atom and volumes by 1% on average. Its competing phases and elements may have used one too. Put on one zero, their energies agreed within 0.13 meV per atom in nine of ten, but about one magnetic run in fifty ended in another state."}, "notes": ["A learned potential took the relaxation's first steps, and DFT finished it. No distortion of lower symmetry was looked for, except any that an order of spins or orbitals brings, so the crystal may be unstable against one.", "The hull is built from a list of measured and predicted phases of these elements, in the same method. Most of those were relaxed by a learned potential and then loosely by DFT, which in a few left the potential's cell as it was.", "In our tests the cohesive energies of 22 transition metals missed by 0.4 eV per atom on average, and a compound carries its elements' errors in proportion.", "A label such as O1 counts that element's sites, in the structure's order.", "The formation energy is relative to fcc Ag, α-Ga and O₂ molecules.", "A real form can lie above another if it is made at high pressure or temperature. DFT can also misrank two forms, as r²SCAN puts rutile above anatase, and hcp Co above bcc.", "r²SCAN puts Cu's and Ag's filled d levels too high, so such a compound's gap is typically 0.8 to 1.5 eV too narrow, and can close."], "values": {"formation_energy_eV_per_atom": -1.334, "energy_above_hull_meV_per_atom": 89, "cohesive_energy_eV_per_atom": 4.18, "band_gap_eV": 0.72, "gap_is_direct": false, "least_direct_gap_eV": 0.8, "density_g_per_cm3": 6.39, "volume_Å3_per_atom": 13.63, "magnetic_order": "none", "dimensions_of_bonding": 3, "is_polar": true, "nearest_neighbours_Å": {"Ga–O": 1.84, "Ag–O": 2.32}, "neighbours": {"Ag": "4 O at 2.32 to 2.48 Å [AgO₄, with angles of 100, 103, 109 and 131°]", "Ga": "4 O (3 at 1.84 and 1 at 1.85 Å) [GaO₄ tetrahedron]", "O1": "2 Ga at 1.84 Å (131° apart) and 2 Ag at 2.32 and 2.48 Å", "O2": "2 Ga at 1.84 and 1.85 Å (127° apart) and 2 Ag at 2.34 and 2.40 Å"}, "shortest_distances_of_other_pairs_Å": {"Ag–Ga": 3.24, "Ag–Ag": 3.26, "Ga–Ga": 3.3}, "lowest_mixture_of_other_formulas": [{"formula": "Ga2O3", "space_group": "C2/m", "share_of_atoms": 0.625, "formation_energy_eV_per_atom": -2.087, "structure_is_from": "the Materials Project"}, {"formula": "Ag2O", "space_group": "Pn-3m", "share_of_atoms": 0.375, "formation_energy_eV_per_atom": -0.148, "structure_is_from": "the Materials Project"}], "energy_above_that_mixture_meV_per_atom": 26}, "measured": ["Measured at 293 K: a = 5.562 Å, b = 7.147 Å and c = 5.469 Å (Nagatani et al., Journal of Solid State Chemistry, 2014; COD 1562113). The relaxed volume is 0.3% larger. In the measured cell, the relaxed fractional coordinates put every atom within 0.06 Å of its measured place.", "Measured: band gap 2.18 eV (β, cristobalite structure).", "Measured: band gap 2.19 eV (powder).", "Measured: band gap 2.1 eV (β).", "Measured: volume 13.59 Å³/atom (293 K, diffraction)."], "structure": {"cell": {"a": 5.531, "b": 7.161, "c": 5.504}, "sites": [["Ag", "4a", 0.0479, 0.1292, 0], ["Ga", "4a", 0.0624, 0.6243, 0.0035], ["O", "4a", 0.0395, 0.5814, 0.3327], ["O", "4a", 0.1173, 0.1669, 0.4267]], "relaxed_in": "r²SCAN", "before_relaxation": {"source": "a measured one from the Crystallography Open Database", "space_group": "Pna2_1", "cell": {"a": 5.562, "b": 7.147, "c": 5.469}, "sites": [["Ag", "4a", 0.0502, 0.1246, 0], ["Ga", "4a", 0.0615, 0.6242, 0.0013], ["O", "4a", 0.0423, 0.5833, 0.337], ["O", "4a", 0.1218, 0.1733, 0.4314]]}}, "notes_on_the_results": {"notes": ["Through its 4 O, Ag shares corners with 4 Ag (Ag–O–Ag 85 to 90°) and 8 Ga. Through its 4 O, Ga shares corners with 8 Ag and 4 Ga (Ga–O–Ga 127 to 131°).", "The crystal lies 89 meV per atom above another structure of this formula, one from the Materials Project in space group P6_3/mmc. That structure has a formation energy of −1.423 eV per atom and 12.0 Å³ per atom, and is listed with 8 atoms in its primitive cell. On its own mesh of k-points, that structure's gap is 1.1 eV in r²SCAN. The Materials Project or the COD lists a sample in that space group.", "The relaxed crystal is itself among the listed phases, one from the Materials Project, and the Materials Project or the COD lists a sample in its space group.", "No lower state came from starting with parallel or opposed spins.", "The band gap is indirect, from a point near k = (0.35, 0.5, 0.32) to Γ. The least direct gap lies at Γ. Here k is in the reciprocal axes of the conventional cell."]}, "run_times": {"relaxation_and_ground_state": ["r²SCAN single point, 5 runs (16 atoms): from 15 s (72 k-points, light settings) to 32 s (200 k-points) on 4 vCPUs (AMD EPYC), summing to 2.1 min.", "r²SCAN relaxation (16 atoms, 96 k-points, 7 steps): 17 s on 16 vCPUs (Intel Xeon).", "r²SCAN single point with band energies (16 atoms, 96 k-points, bands at 127 k-points): 17 s on 16 vCPUs (AMD EPYC).", "r²SCAN single point with band energies (16 atoms, 96 k-points, bands at 37 k-points): 29 s on 4 vCPUs (AMD EPYC).", "Together these used 19 vCPU-minutes."]}}